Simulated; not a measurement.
{"formula": "Sr2MgAu7", "space_group": "P-4m2", "property": "electric field gradients and quadrupole couplings", "method": {"name": "r²SCAN", "program": "dft", "known_error": "These runs use's own PAW data, which differ from the ground state's."}, "notes": ["The gradients are for atoms at rest. Vzz is the tensor's principal value of largest size. A coupling is the size of eQVzz/h, for the isotope's tabulated quadrupole moment Q (Stone, IAEA, INDC(NDS)-0833, 2021). A site's number counts its element's sites in the structure's order.", "Spin–orbit coupling is left out, which can move the gradients at and beside Au. In our tests it moved some heavy elements' by next to nothing, and Bi's in Bi₂Se₃ by over half."], "caution": "Some of these results are doubtful; see the notes after them.", "values": {"sites": {"Sr": {"Vzz_1e21_V_per_m2": 4.27, "asymmetry": 0.03, "isotope": "87Sr", "quadrupole_coupling_size_MHz": 31.5, "highest_NQR_line_MHz": 5.24}, "Mg": {"Vzz_1e21_V_per_m2": 0.55, "asymmetry": 0.0, "isotope": "25Mg", "quadrupole_coupling_size_MHz": 2.67, "highest_NQR_line_MHz": 0.8}, "Au1": {"Vzz_1e21_V_per_m2": -4.07, "asymmetry": 0.0, "Vzz_axis": "along c", "isotope": "197Au", "quadrupole_coupling_size_MHz": 53.8, "highest_NQR_line_MHz": 26.9}, "Au2": {"Vzz_1e21_V_per_m2": 8.49, "asymmetry": 0.0, "Vzz_axis": "along c", "isotope": "197Au", "quadrupole_coupling_size_MHz": 112, "highest_NQR_line_MHz": 56.2}, "Au3": {"Vzz_1e21_V_per_m2": 9.96, "asymmetry": 0.0, "Vzz_axis": "along c", "isotope": "197Au", "quadrupole_coupling_size_MHz": 132, "highest_NQR_line_MHz": 65.9}, "Au4": {"Vzz_1e21_V_per_m2": -29.5, "asymmetry": 0.1, "Vzz_axis": "along c (towards a neighbouring Au)", "isotope": "197Au", "quadrupole_coupling_size_MHz": 390, "highest_NQR_line_MHz": 195}, "Au5": {"Vzz_1e21_V_per_m2": -33.2, "asymmetry": 0.74, "Vzz_axis": "along c (towards a neighbouring Au)", "isotope": "197Au", "quadrupole_coupling_size_MHz": 440, "highest_NQR_line_MHz": 239}}}, "structure": {"cell": {"a": 4.155, "c": 13.053}, "sites": [["Sr", "2g", 0, 0.5, 0.2606], ["Mg", "1a", 0, 0, 0], ["Au", "1b", 0.5, 0.5, 0], ["Au", "1c", 0.5, 0.5, 0.5], ["Au", "1d", 0, 0, 0.5], ["Au", "2g", 0, 0.5, 0.6471], ["Au", "2g", 0, 0.5, 0.855]], "relaxed_in": "r²SCAN", "starting_structure": "a calculated one from the Alexandria database"}, "ground_state": {"method": "r²SCAN", "program": "dft", "energy_above_hull_meV_per_atom": 66, "magnetic_order": "none"}, "notes_on_the_results": {"notes": ["By Löwdin's projections in the DFT code, Au3's d orbitals hold 9.76 electrons, and dxy + dx²−y² − (dxz + dyz)/2 − dz² is −0.01, with z along the axis of Vzz; Au4's d orbitals hold 9.72 electrons, and dxy + dx²−y² − (dxz + dyz)/2 − dz² is +0.02, with z along the axis of Vzz; Au5's d orbitals hold 9.76 electrons, and dxy + dx²−y² − (dxz + dyz)/2 − dz² is +0.02, with z along the axis of Vzz. These counts move charge from anions to cations, so they compare only between sites with like neighbours, and to about 0.03 electron. A positive imbalance makes Vzz more positive, but uneven p orbitals, which aren't counted, often outweigh it.", "The gradient at Au1, Au2, Au3, Au4 and Au5 is less sure than the known error says. Those of linear gold(I) were 11 to 38% too small, and those of square-planar gold(III) up to 1.9 mm/s off, most of all where the measured one is near zero.", "At Sr and Mg, a coarser mesh of k-points may change the gradient by up to a quarter, or by 0.04 × 10²¹ V/m² where it is small."]}, "run_times": {"this_property": ["r²SCAN single point with electric field gradients (10 atoms, 1,800 k-points): 4.5 min on 4 vCPUs (Intel Xeon).", "r²SCAN single point with electric field gradients on a coarser k-mesh as a check (10 atoms, 864 k-points): 80 s on 4 vCPUs (Intel Xeon).", "r²SCAN single point (10 atoms, 392 k-points): 62 s on 4 vCPUs (Intel Xeon).", "Together these used 27 vCPU-minutes."]}}